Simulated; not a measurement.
{"material": "amorphous GeO₂", "defect": "La in place of Ge", "method": "These results are calculated by density functional theory, in the hybrid HSE06 unless a key names another functional. The film is modelled by 6 periodic cells, with no surface, which were chosen from 11 for a low energy and a wide gap. First the learned potential PET-MAD-S 1.6 quenched them from the melt at about 60 K/ps, with springs to keep hot anions from pairing. r²SCAN then aged each by keeping whichever of over 100 local disturbances lowered it, and r²SCAN+rVV10 relaxed it to zero stress. Plain r²SCAN then relaxed its atoms once more. Each site is a random Ge atom of a cell. The film only relaxes about the defect, and isn't melted or annealed with it, so an impurity that was there during growth may be bonded otherwise. Our plane-wave PAW DFT code relaxed each charge at fixed volume and spin, first in r²SCAN (500 eV) from distorted starts and from the neighbouring charges' structures, and then in HSE06 (450 eV) from the best of those, at the k-point (¼, ¼, ¼), with Γ too for the band edges. Spin–orbit coupling and zero-point motion are left out. Charged cells have Kumagai and Oba's correction, and vertical levels that of Gake et al., both in our own code, with the film's dielectric constants from perturbation theory in r²SCAN, at Γ in one to three of its cells.", "known_error": "In our tests, mostly on vacancies, H and main-group guests in oxides and nitrides, a site's thermodynamic level in HSE06 moved by 0.05 eV in VASP at the same structures (root mean square), by 0.2 in a cell four times as large, and by 0.2 with 60% more starts, which moved a mean of six sites by 0.1. Most hardly moved, and a few by 1 eV or more. Those starts moved HSE06's vertical levels by 0.4 eV, and formation energies in both HSE06 and r²SCAN by 0.2, apart from two sites in Si₃N₄. Where we compared them, HSE06's gaps of such cells lay from about 1.5 eV under measured ones (SiO₂ and AlN) to about 1 over (Nb₂O₅), so whether a level near an edge is in a real film's gap isn't settled.", "check_against_measurements": "In HSE06, eleven vertical levels in amorphous oxides were 0.9 eV from measured absorption, photoemission and detrapping energies (root mean square), which misses our bar of 0.6, though an absorption also has the attraction that these leave out. The error in a change was 1.2 eV, against 2.1 for predicting none. HSE06's thermodynamic levels in two silicate glasses failed against redox potentials in melts: under 80% of pairs were in order, and changes were worse than predicting none. A melt compensates each charge and these cells don't, and the errors follow the defect's charge, by about 1 eV for each unit.", "definitions": "A level is the Fermi level at which two relaxed charges are equal in energy, whatever barrier lies between them. A vertical level keeps the atoms of its first charge, and has no attraction between electron and hole. Each method's edges are its own highest filled and lowest empty levels of the same cell with nothing added. They can be tail states, and they and the film's own traps can lie on the miscoordinated atoms that a fast quench leaves. U is the level at which a charge gains an electron less that at which it loses one. It is given only at sites where every carrier is on or beside the defect, and the spin on the La changes in both steps with no bond between anions made or broken, so its mean needn't be the difference of the mean levels. A carrier counts as spread if under about half of it lies in a sphere of 15 atoms' volume. So small a cell can't hold a shallow, hydrogen-like state. A state with no unpaired electron is spin-restricted. Each method has its own state of each charge, which is the lowest that it found, except that one with a spread carrier has to be 0.7 eV lower to count, and one with a carrier trapped elsewhere 0.5 eV. Charges that weren't tried can be lower, as the film itself can trap further carriers. A bond is any contact within 0.45 Å of the covalent radii's sum that no third atom bridges at over 80°. Formation energies have the Fermi level at the method's own valence edge, and exchange atoms with double hcp La and Ge. They leave out what the glass itself gained, where undoing the defect shows a gain. If the La held all the change, its formal valence would be the charge plus 4. An atom's spin or share is that in its Voronoi cell.", "charges_tried": ["0", "−1"], "site": "5 of 6", "place_angstrom": [11.45, 9.47, 8.55], "bonds_of_the_Ge_that_was_there_in_r2scan": "O at 1.74, O at 1.74, O at 1.75, O at 1.76 Å", "the_host_cells_atoms_by_number_of_bonds_in_r2scan": {"Ge": {"4": 36}, "O": {"2": 72}}, "structure_before_relaxing_made_from_the_r2scan_host": {"lattice_angstrom": [[12.326, -0.205, -0.277], [-0.206, 11.805, -0.128], [-0.279, -0.127, 11.4]], "positions_angstrom": {"Ge1": [4.34, 6.1, 3.84], "Ge2": [3.3, 0.14, 9.24], "Ge3": [2.19, 4.35, 8.9], "Ge4": [5.08, 2.06, 2.57], "Ge5": [4.16, 5.97, 7.0], "Ge6": [8.89, 7.92, 3.61], "Ge7": [5.05, 1.23, 6.77], "Ge8": [4.36, 2.43, 10.8], "Ge9": [7.1, 5.72, 4.65], "Ge10": [1.97, 9.57, 7.82], "Ge11": [6.59, 3.94, 7.17], "Ge12": [1.63, 4.59, 3.51], "Ge13": [11.07, 9.94, 3.8], "Ge14": [8.91, 7.89, 9.43], "Ge15": [0.25, 2.47, 1.56], "Ge16": [8.96, 4.91, 8.85], "Ge17": [4.72, 11.15, 3.91], "Ge18": [4.97, 8.71, 7.75], "Ge19": [1.49, 6.27, 11.2], "Ge20": [6.52, 8.93, 5.05], "Ge21": [4.21, 7.78, 1.2], "Ge22": [-0.07, 11.8, -0.16], "Ge23": [9.91, 2.14, 8.42], "Ge24": [1.78, 11.07, 4.94], "Ge25": [0.57, 1.84, 8.25], "Ge26": [-0.16, 6.57, 2.27], "Ge27": [1.33, 9.04, 0.97], "Ge28": [6.85, 10.15, 9.62], "Ge29": [10.08, 4.5, 0.68], "Ge30": [7.22, 1.48, 10.13], "Ge31": [10.77, -0.15, 6.56], "Ge32": [2.85, 2.35, 4.96], "Ge33": [10.52, 0.23, 1.87], "Ge34": [8.05, 2.21, 1.78], "Ge35": [7.4, 8.48, 0.58], "O36": [3.23, 10.33, 4.32], "O37": [3.37, 3.57, 9.93], "O38": [3.03, 5.42, 2.92], "O39": [0.95, 1.52, 0.26], "O40": [9.11, 6.57, 8.31], "O41": [0.83, 5.72, 1.1], "O42": [0.9, 7.92, 10.92], "O43": [11.26, 3.22, 0.68], "O44": [4.82, 0.31, 2.57], "O45": [10.51, 10.1, 7.22], "O46": [8.13, 7.38, 10.91], "O47": [8.25, 8.95, 4.89], "O48": [11.92, 1.11, 2.44], "O49": [7.26, 4.5, 8.68], "O50": [7.61, 4.64, 5.91], "O51": [4.96, 4.43, 6.87], "O52": [0.27, 5.69, 3.72], "O53": [1.84, 3.76, 5.03], "O54": [7.19, -0.01, 9.24], "O55": [3.48, 6.52, 0.2], "O56": [4.59, 0.12, 8.04], "O57": [5.86, 2.55, 9.88], "O58": [3.05, 9.11, 1.33], "O59": [0.45, 8.76, 8.11], "O60": [2.81, 5.73, 8.04], "O61": [5.49, 0.42, 5.3], "O62": [8.57, 6.21, 3.86], "O63": [5.26, 9.51, 9.26], "O64": [1.95, 0.91, 4.52], "O65": [11.51, 1.82, 9.05], "O66": [6.77, 2.4, 2.94], "O67": [8.04, 8.41, 2.18], "O68": [6.19, 7.2, 5.11], "O69": [1.93, 1.17, 9.05], "O70": [0.47, 10.14, 4.3], "O71": [5.85, 9.59, 6.51], "O72": [3.6, 6.4, 5.4], "O73": [4.69, 7.49, 2.85], "O74": [10.52, 8.55, 9.69], "O75": [5.76, 5.04, 3.75], "O76": [10.76, 0.04, 0.12], "O77": [9.85, 3.79, 7.83], "O78": [0.74, 10.65, 0.89], "O79": [4.7, 2.92, 1.1], "O80": [6.48, 2.19, 7.13], "O81": [3.96, 0.72, 10.73], "O82": [5.35, 7.01, 7.78], "O83": [0.32, 8.25, 2.21], "O84": [8.77, 2.19, 9.74], "O85": [7.5, 10.12, -0.07], "O86": [5.73, 8.04, 0.39], "O87": [-0.04, 0.96, 6.87], "O88": [5.91, 9.89, 3.72], "O89": [9.18, 1.11, 2.51], "O90": [10.6, 8.24, 3.83], "O91": [9.54, 0.94, 7.18], "O92": [7.43, 1.29, 0.43], "O93": [7.95, 9.15, 8.67], "O94": [2.52, 10.31, 9.31], "O95": [3.27, 8.54, 7.31], "O96": [9.59, 4.95, 10.46], "O97": [1.19, 3.42, 7.83], "O98": [1.78, 10.89, 6.68], "O99": [1.07, 5.17, 9.96], "O100": [1.54, 3.29, 2.34], "O101": [10.51, 5.95, 1.6], "O102": [3.54, 2.09, 6.54], "O103": [10.4, 10.38, 2.26], "O104": [-0.26, 11.12, 9.6], "O105": [10.32, 11.2, 4.77], "O106": [8.61, 3.82, 1.36], "O107": [4.12, 2.75, 3.84], "La108": [11.45, 9.47, 8.55]}}, "gap_in_hse06_ev": 5.19, "gap_in_r2scan_ev": 3.9, "levels": [{"charges": "0/−1", "above_valence_edge_in_hse06_ev": 2.17, "below_conduction_edge_in_hse06_ev": 3.02, "above_valence_edge_in_r2scan_ev": 1.4, "notes_on_hse06": ["Here the spin changes on the atoms beside the La, and hardly on the La itself."]}], "vertical_levels": [{"from_charge": "0", "to_charge": "−1", "above_valence_edge_in_hse06_ev": 4.07, "below_conduction_edge_in_hse06_ev": 1.13}, {"from_charge": "−1", "to_charge": "0", "above_valence_edge_in_hse06_ev": 0.89, "below_conduction_edge_in_hse06_ev": 4.3}], "states_in_hse06": [{"charge": "0", "unpaired_electrons": 1, "carriers": "on or beside the defect", "lowest_of_the_charges_tried_at_fermi_levels": "below 2.17 eV", "formation_energy_in_r2scan_ev": -2.36, "bonds_of_the_added_La": "O at 2.21, O at 2.31, O at 2.36, O at 2.38, O at 2.82, O at 2.86, O at 3.09 Å", "atoms_with_most_spin": [{"atom": "O45", "spin": 0.59, "from_the_added_atom_angstrom": 2.4, "bonds": "Ge at 1.76, La at 2.38 Å"}, {"atom": "O104", "spin": 0.38, "from_the_added_atom_angstrom": 2.4, "bonds": "Ge at 1.73, La at 2.36 Å"}], "other_minima": [{"uncorrected_energy_over_this_in_hse06_ev": 0.65, "unpaired_electrons": 1}], "unpaired_electrons_tried_in_either_method": [1], "starts": {"HSE06": 3, "r²SCAN": 9}, "largest_force_ev_per_angstrom": 0.027, "relaxed_positions_of_atoms_that_moved_over_0.15_angstrom": {"Ge10": [2.14, 9.46, 7.67], "Ge14": [8.77, 7.71, 10.12], "Ge15": [0.12, 2.52, 1.41], "Ge16": [8.85, 4.9, 9.02], "Ge18": [5.22, 8.7, 7.85], "Ge20": [6.66, 8.95, 5.16], "Ge21": [4.0, 8.0, 1.37], "Ge22": [-0.29, 11.82, -0.32], "Ge23": [9.98, 2.27, 8.33], "Ge27": [1.07, 9.12, 0.95], "Ge28": [7.06, 10.16, 9.78], "Ge31": [10.88, 0.05, 6.53], "Ge34": [8.06, 2.11, 1.94], "Ge35": [7.16, 8.69, 0.86], "O39": [0.77, 1.5, 0.15], "O40": [9.13, 6.61, 8.74], "O43": [11.32, 3.42, 0.39], "O45": [10.54, 10.53, 7.55], "O46": [7.45, 7.3, 11.18], "O47": [8.39, 8.88, 5.04], "O48": [11.67, 1.34, 2.36], "O53": [1.73, 3.64, 4.93], "O54": [7.34, -0.03, 9.31], "O55": [3.46, 6.76, 0.23], "O58": [2.73, 9.2, 1.46], "O59": [0.8, 8.45, 7.72], "O60": [2.96, 5.8, 8.16], "O63": [5.5, 9.46, 9.38], "O64": [2.0, 0.81, 4.42], "O67": [8.04, 8.55, 2.33], "O71": [6.19, 9.59, 6.7], "O73": [4.47, 7.57, 2.97], "O74": [10.33, 8.1, 10.67], "O76": [10.59, 0.07, 0.11], "O77": [9.99, 4.0, 8.04], "O78": [0.54, 10.73, 0.79], "O82": [5.51, 6.98, 7.82], "O83": [0.12, 8.3, 2.18], "O84": [8.77, 2.25, 9.59], "O85": [7.59, 10.22, 0.11], "O86": [5.45, 8.73, 0.79], "O87": [0.1, 1.1, 6.76], "O88": [6.04, 9.89, 3.84], "O89": [8.99, 0.79, 2.57], "O91": [9.67, 1.27, 6.92], "O92": [7.52, 1.46, 0.42], "O93": [8.27, 9.09, 9.09], "O95": [3.6, 8.62, 7.22], "O96": [8.94, 4.86, 10.75], "O98": [1.94, 10.86, 6.62], "O100": [1.43, 3.31, 2.2], "O103": [10.55, 10.38, 2.29], "O104": [-0.45, 10.89, 9.55], "O105": [10.43, 11.09, 4.87], "O106": [8.88, 3.64, 1.84], "La108": [11.26, 8.52, 8.59]}}, {"charge": "−1", "unpaired_electrons": 0, "lowest_of_the_charges_tried_at_fermi_levels": "above 2.17 eV", "formation_energy_in_r2scan_ev": -0.95, "correction_included_in_hse06_ev": 0.14, "bonds_of_the_added_La": "O at 2.23, O at 2.26, O at 2.26, O at 2.38, O at 2.99, O at 3.02, O at 3.14 Å", "unpaired_electrons_tried_in_either_method": [0], "starts": {"HSE06": 1, "r²SCAN": 7}, "largest_force_ev_per_angstrom": 0.023, "relaxed_positions_of_atoms_that_moved_over_0.15_angstrom": {"Ge10": [2.13, 9.43, 7.68], "Ge14": [8.78, 7.68, 10.03], "Ge15": [0.15, 2.54, 1.47], "Ge16": [8.85, 4.88, 8.97], "Ge18": [5.21, 8.69, 7.83], "Ge19": [1.5, 6.43, 11.2], "Ge21": [4.02, 7.97, 1.36], "Ge27": [1.11, 9.14, 1.01], "Ge28": [7.08, 10.15, 9.74], "Ge31": [10.8, -0.02, 6.43], "Ge34": [8.04, 2.11, 1.89], "Ge35": [7.17, 8.67, 0.79], "O40": [9.02, 6.59, 8.64], "O41": [0.88, 5.87, 1.12], "O43": [11.34, 3.42, 0.42], "O45": [10.47, 10.26, 7.02], "O46": [7.43, 7.29, 11.08], "O48": [11.67, 1.37, 2.42], "O55": [3.47, 6.74, 0.23], "O58": [2.77, 9.16, 1.55], "O59": [0.8, 8.42, 7.75], "O60": [2.93, 5.75, 8.13], "O63": [5.52, 9.44, 9.35], "O71": [6.16, 9.59, 6.67], "O74": [10.32, 8.05, 10.6], "O77": [9.95, 3.94, 8.01], "O78": [0.61, 10.77, 0.97], "O83": [0.13, 8.3, 2.21], "O85": [7.59, 10.21, 0.08], "O86": [5.45, 8.72, 0.74], "O89": [8.98, 0.81, 2.53], "O91": [9.62, 1.19, 6.98], "O92": [7.44, 1.44, 0.41], "O93": [8.29, 9.11, 9.05], "O94": [2.6, 10.21, 9.2], "O95": [3.59, 8.6, 7.2], "O96": [9.02, 4.9, 10.71], "O98": [1.95, 10.86, 6.65], "O104": [-0.35, 10.99, 9.66], "O105": [10.45, 11.41, 4.59], "O106": [8.82, 3.65, 1.75], "La108": [11.23, 8.82, 8.54]}}]}